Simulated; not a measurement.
{"formula": "Zr2Te", "space_group": "C2/m", "property": "band gap", "method": {"name": "HSE06, without phonons or spin–orbit coupling, but for the values that name the coupling", "program": "dft", "known_error": "In our tests HSE06 closed several narrow gaps, of up to 0.3 eV, and an optical one of 0.75 eV. A zero can also be false where the real crystal has a lower symmetry."}, "notes": ["The calculation keeps the crystal's symmetry, so it could miss a gap that needs orbitals or charges to order, or atoms to pair."], "caution": "The crystal's structure or ground state is in some doubt; see the notes after the results.", "structure": {"cell": {"a": 10.863, "b": 3.677, "c": 7.882, "beta": 117.05}, "sites": [["Zr", "4i", 0.0488, 0, 0.3282], ["Zr", "4i", 0.3584, 0, 0.9711], ["Te", "4i", 0.3273, 0, 0.3326]], "relaxed_in": "r²SCAN", "starting_structure": "a calculated one from the Alexandria database"}, "values": {"band_gap_eV": 0.0, "band_gap_with_spin_orbit_eV": 0.0}, "ground_state": {"method": "r²SCAN", "program": "dft", "energy_above_hull_meV_per_atom": 94, "band_gap_eV": 0.0, "band_gap_with_spin_orbit_eV": 0.0, "magnetic_order": "none"}, "notes_on_the_results": {"notes": ["When HSE06 is made self-consistent with spin–orbit coupling, there is still no gap.", "The remaining notes are on the crystal's structure and ground state.", "The crystal lies 94 meV per atom above another structure of this formula, one built by analogy with a form of Zr₂Se, in space group Pnnm.", "Another structure of this formula, one from the Materials Project in space group Pnma, lies 92 meV per atom below the crystal."]}, "run_times": {"this_property": ["HSE06 single point with band energies (6 atoms, 108 k-points, bands at 12 k-points): 33 s on 16 vCPUs (Intel Xeon).", "r²SCAN+SOC single point with band energies (6 atoms, 200 k-points, with a search for the band edges over many further k-points): 13 s on 16 vCPUs (Intel Xeon).", "HSE06+SOC single point with band energies (6 atoms, 108 k-points, bands at 4 k-points): 2.6 min on 16 vCPUs (Intel Xeon).", "Together these used 54 vCPU-minutes."]}}